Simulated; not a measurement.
{"formula": "NaBaFe4As4", "space_group": "Cmmm", "property": "Mössbauer parameters", "of": {"nucleus": "57Fe"}, "method": {"name": "r²SCAN", "program": "dft", "known_error": ""}, "notes": ["The parameters are for atoms at rest. Velocities are for the γ ray of 14.41 keV. The splitting has the sign of eQVzz, for the excited level's tabulated quadrupole moment Q of +160 mb (Stone, IAEA, INDC(NDS)-0833, 2021).", "The isomer shift is against α-iron, at room temperature, from the density at the nucleus by a straight line that is fitted to the measured shifts of 37 sites. A negative field opposes the moment. The field's orbital and dipolar parts are left out. It isn't given as a value for a metal that is under two thirds Fe or has a platinum metal, since in our tests it was 8 to 20 T too small in FeNi, FePt and FeRh, so a small one can even have the wrong sign.", "The gradients are those of the magnetic state, whose order, uneven filling of the orbitals or slight distortion can give a site a gradient or an asymmetry that the structure's symmetry forbids.", "Where the asymmetry is near 1, the signs and Vzz's axis say little.", "The remaining notes are on the crystal's structure and ground state.", "In square sheets of Fe in tetrahedra, r²SCAN gives moments that are too large, and often a gap. Real crystals with such sheets are mostly metals, with smaller moments or, as in FeSe and LiFeAs, no magnetic order.", "r²SCAN can give a metal moments that are too large, or that the real one lacks, and can choose the wrong order."], "values": {"sites": {"Fe": {"isomer_shift_mm_per_s": 0.34, "quadrupole_splitting_mm_per_s": 0.59, "Vzz_1e21_V_per_m2": 3.14, "asymmetry": 0.92, "Vzz_axis": "at 84° to its shortest bond (to As)", "contact_hyperfine_field_T": null, "spin_moment_in_atomic_sphere_μB": 2.9}}}, "structure": {"cell": {"a": 5.694, "b": 13.47, "c": 5.379}, "sites": [["Na", "2a", 0, 0, 0], ["Ba", "2c", 0.5, 0, 0.5], ["Fe", "8m", 0.25, 0.25, 0.2636], ["As", "4i", 0, 0.3526, 0], ["As", "4j", 0, 0.138, 0.5]], "relaxed_in": "r²SCAN", "starting_structure": "a calculated one from the Materials Project"}, "ground_state": {"method": "r²SCAN", "program": "dft", "energy_above_hull_meV_per_atom": 0, "magnetic_order": "antiferromagnetic"}, "notes_on_the_results": {"notes": ["At Fe the calculation gives a contact hyperfine field of −9.6 T.", "By Löwdin's projections, Fe's d orbitals hold 6.64 electrons, and dxy + dx²−y² − (dxz + dyz)/2 − dz² is +0.08, with z along the axis of Vzz. These counts move charge from anions to cations, so they compare only between sites with like neighbours, and to about 0.03 electron. A positive imbalance makes Vzz more positive, but uneven p orbitals, which aren't counted, often outweigh it."]}, "run_times": {"this_property": ["r²SCAN single point with electric field gradients, 2 runs (20 atoms, spin-polarised): 23 s (240 k-points) and 32 s (480 k-points) on 16 vCPUs (AMD EPYC).", "r²SCAN single point (20 atoms, 320 k-points, spin-polarised): 37 s on 16 vCPUs (AMD EPYC).", "Together these used 25 vCPU-minutes."]}}